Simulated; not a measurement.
{"formula": "As2Se3", "space_group": "P2_1/c", "property": "a dopant's or impurity's charge states, levels and formation energy", "of": {"defect": "Ga on As's site", "site": ["As", "4e", 0.3747, 0.1973, 0.7645]}, "series": ["Guests on As's site in As2Se3 (P2_1/c)", "Ga on As's site in different crystals"], "results": {"r²SCAN+rVV10": {"method": {"name": "r²SCAN+rVV10 supercell at one k-point, searched from several starting structures in PBEsol, corrected for its size, and set against HSE06's band edges, with the energies of the states that are stable or nearly so from a larger supercell of 120 atoms at four k-points", "program": "VASP 6.6.1 for the supercells and the alignment of the band edges, and our DFT code for the host's permittivities, gap in HSE06 and competing phases, with our own scripts for the search, the relaxations and the size correction", "known_error": "As it's run here, against 16 measured levels of s and p elements on a site (12 in Si or Ge), this method was 0.09 eV off on average, or 7% of the gap (34% at worst), where guessing mid-gap is 31% off. That passed our mark. It gave no value for 2 more. The tests of the method as it's run here weren't blind: the calculation, and our rules for which values count, were refined after results on those cases had been seen, though nothing was fitted to them. Formation energies were checked only for 8 interstitial 3d metals in Si, and were 0.43 eV (16%) from measured ones on average, and mostly too low.", "formation_energies": "They are VASP's, all lowered by 0.01 eV, which is our DFT code's difference from it on single points at a charge of 0, each with its own elements. That is because VASP's PAW files here are lighter."}, "values": {"host_band_gap_in_HSE06_eV": 2.0, "stable_charges": [0, -2], "further_charges_may_be_stable": true, "transition_levels": [{"charges": "0/-2", "above_valence_band_eV": 1.92, "below_conduction_band_eV": 0.08}], "formation_energy_with_fermi_level_at_valence_band_top_eV": {"0": 0.72, "-1": 2.91, "-2": 4.56}, "formation_energy_with_fermi_level_in_mid_gap_eV": 0.72, "growth_for_these_energies": {"favours_the_defect": "most", "chemical_potentials_from_elements_at_0_K_eV": {"Ga": -1.39, "As": 0.0}, "in_equilibrium_with": ["solid Ga₂Se₃ from the Materials Project"]}}, "bader_charges": {"method": "Bader's partition of r²SCAN+rVV10's density in our DFT code, on VASP's structures and spins, in units of e. They are usually much smaller than formal charges.", "by_the_cell's_charge": {"0": {"guest": 1.04, "atom_that_it_replaces": 0.55, "nearest_neighbours": [{"element": "Se", "count": 4, "mean_charge": -0.49, "in_the_perfect_crystal": -0.35}]}, "−2": {"guest": 0.53, "atom_that_it_replaces": 0.55, "nearest_neighbours": [{"element": "As", "count": 1, "mean_charge": 0.48, "in_the_perfect_crystal": 0.53}, {"element": "Se", "count": 3, "mean_charge": -0.57, "in_the_perfect_crystal": -0.36}]}}}, "second_code": {"method": "Our DFT code repeated the stable states in r²SCAN+rVV10 as single points on VASP's structures and spins, with its own PAW files and its own energies of the elements. It then searched each for a lower electronic state, with the spin free and the atoms held. The structures, the band edges, any change in a larger supercell and any hydrogen-like estimate are taken from the first calculation, so those aren't checked.", "levels_above_valence_band": {"(0/−2)": {"VASP_eV": 1.92, "dft_eV": 1.94, "difference_as_percent_of_the_gap": 0.9}}, "formation_energy_from_the_elements_in_mid_gap": {"VASP_eV": -0.66, "dft_eV": -0.67, "difference_as_percent": -1.4}, "search_by_charge": {"0": "It found no state more than 0.05 eV lower.", "−2": "It found no state more than 0.05 eV lower."}}}, "HSE06": {"method": {"name": "HSE06 supercell at one k-point, with the atoms relaxed from where r²SCAN+rVV10 left them after a search in PBEsol, and corrected for its size, with r²SCAN+rVV10's changes of energy in a larger supercell of 120 atoms at four k-points", "program": "Our DFT code, after the semilocal runs in VASP 6.6.1, with our own scripts for the search, the relaxations and the size correction", "known_error": "As it's run here, against 18 measured levels of s and p elements on a site (13 in Si or Ge), this method was 0.08 eV off on average, or 9% of the gap (36% at worst), and mostly too high, where guessing mid-gap is 32% off. That passed our mark. The tests of the method as it's run here weren't blind: the calculation, and our rules for which values count, were refined after results on those cases had been seen, though nothing was fitted to them."}, "values": {"host_band_gap_eV": 2.04, "stable_charges": [0], "further_charges_may_be_stable": true, "transition_levels": []}}, "DD-RSH-CAM": {"method": {"name": "DD-RSH-CAM supercell at one k-point, with the atoms relaxed from where r²SCAN+rVV10 left them after a search in PBEsol, and corrected for its size, with r²SCAN+rVV10's changes of energy in a larger supercell of 120 atoms at four k-points", "program": "Our DFT code, after the semilocal runs in VASP 6.6.1, with our own scripts for the search, the relaxations and the size correction", "known_error": "As it's run here, against 16 measured levels of s and p elements on a site (13 in Si or Ge), this method was 0.10 eV off on average, or 10% of the gap (42% at worst), and mostly too high, where guessing mid-gap is 31% off. That passed our mark. It gave no value for 2 more. The tests of the method as it's run here weren't blind: the calculation, and our rules for which values count, were refined after results on those cases had been seen, though nothing was fitted to them."}, "values": {"host_band_gap_eV": 2.16, "stable_charges": [0, -2], "further_charges_may_be_stable": true, "transition_levels": [{"charges": "0/-2", "above_valence_band_eV": 2.15, "below_conduction_band_eV": 0.01}]}}}, "agreement": "The functionals r²SCAN+rVV10, HSE06 and DD-RSH-CAM disagree on whether this defect can turn negative (an acceptor level): in r²SCAN+rVV10 and DD-RSH-CAM it is stable at a charge of 0 and −2; in HSE06 at 0. A level counts here however deep it is, and needn't dope the crystal. Further charges may be stable in each. The one level that can be compared is (0/−2): r²SCAN+rVV10 and DD-RSH-CAM put it 96% and 100% of the way up their gaps, and differ by 4% of the gap. These results aren't independent: the hybrids start from r²SCAN+rVV10's structures and spins, or from each other's, and try no other charge, and r²SCAN+rVV10 takes HSE06's band edges.", "formation_energy_from_the_elements_in_mid_gap": {"about": "The guest comes from its element at 0 K, and any atom that it replaces returns to its own, so no compound limits their chemical potentials. The Fermi level is in the middle of HSE06's gap, and each method has its own lowest charge there. The elements have r²SCAN's structures and magnetic orders in each method, but for weak moments and moves worth under 0.05 eV, and any change that r²SCAN found in a larger supercell is added in each. Unless it's noted otherwise, the r²SCAN and rev-vdW-DF2 values are VASP's, shifted by our DFT code's difference from it on single points in r²SCAN. The HSE06 value comes from the same code and supercells as its levels, with no dispersion forces. The rev-vdW-DF2 value comes from single points in VASP on r²SCAN's structures and spins, at each charge within 0.5 eV of the lowest in r²SCAN. HSE06's and rev-vdW-DF2's formation energies haven't been checked against measurements.", "r²SCAN+rVV10": {"program": "VASP, shifted towards our DFT code", "charge": 0, "energy_eV": -0.67}, "HSE06": {"program": "our DFT code", "charge": 0, "energy_eV": -0.78, "by_charge_with_fermi_level_at_valence_band_top_eV": {"0": -0.78}}, "rev-vdW-DF2": {"program": "VASP, shifted towards our DFT code", "charge": 0, "energy_eV": -0.48}, "agreement": {"on_the_sign": "they agree", "spread_eV": 0.3, "spread_as_percent_of_the_mean_size": 47}}, "explaining_quantities": {"about": "These are for the first supercell, and the charges that came out stable, except those whose energy is only an estimate. Each functional relaxes from the last one's structure, and stops once it's predicted to gain under 8 meV more (16 in r²SCAN, after its first step), so distances may be a few hundredths of an Å off its own minimum, or still the last one's. One k-point can split bonds that should be equal, by as much as 6% for a soft centre in a narrow gap, and so a splitting of that size doesn't show a real distortion. A guest's move off its site may be false too. Orbitals are Kohn–Sham ones at the supercell's one k-point, which misses the band edges, and count from that functional's own valence-band top with no correction for the cell's charge, so they aren't transition levels. The nearest atoms needn't all be bonded.", "host_band_edges_on_r²SCAN+rVV10's_structure_with_the_mean_potentials_aligned": {"r²SCAN+rVV10": {"valence_band_top_eV": 0.0, "conduction_band_bottom_eV": 1.48}, "HSE06": {"valence_band_top_eV": -0.25, "conduction_band_bottom_eV": 1.75}}, "host_static_permittivity_in_r²SCAN_principal_values": [7.4, 12.0, 14.9], "r²SCAN+rVV10": {"moments_and_shares": "within VASP's atomic spheres", "nearest_atoms_of_the_replaced_atom_Å": {"Se": [2.41, 2.42, 2.44]}, "by_charge": {"0": {"nearest_atoms_Å": {"Se": [2.38, 2.39, 2.39, 2.62]}, "guest_off_its_site_Å": 0.53, "largest_move_of_a_host_atom_Å": 0.9, "the_cell's_moment_μB": 0, "highest_filled_orbital": {"eV": -0.16, "percent_on_the_guest": 1}, "lowest_empty_orbital": {"eV": 1.56, "percent_on_the_guest": 2}}, "-2": {"nearest_atoms_Å": {"Se": [2.6, 2.65, 2.69], "As": [3.05]}, "guest_off_its_site_Å": 0.25, "largest_move_of_a_host_atom_Å": 0.3, "the_cell's_moment_μB": 0, "highest_filled_orbital": {"eV": 0.93, "percent_on_the_guest": 34}, "lowest_empty_orbital": {"eV": 1.61, "percent_on_the_guest": 0}}}}, "HSE06": {"moments_and_shares": "Hirshfeld's and Voronoi's, in our DFT code", "nearest_atoms_of_the_replaced_atom_Å": {"Se": [2.4, 2.41, 2.43]}, "by_charge": {"0": {"nearest_atoms_Å": {"Se": [2.39, 2.39, 2.39, 2.6]}, "guest_off_its_site_Å": 0.55, "largest_move_of_a_host_atom_Å": 0.89, "the_cell's_moment_μB": 0, "highest_filled_orbital": {"eV": -0.18, "percent_on_the_guest": 1}, "lowest_empty_orbital": {"eV": 2.13, "percent_on_the_guest": 1}}}}, "DD-RSH-CAM": {"moments_and_shares": "Hirshfeld's and Voronoi's, in our DFT code", "nearest_atoms_of_the_replaced_atom_Å": {"Se": [2.4, 2.41, 2.43]}, "by_charge": {"0": {"nearest_atoms_Å": {"Se": [2.4, 2.4, 2.4, 2.6]}, "guest_off_its_site_Å": 0.54, "largest_move_of_a_host_atom_Å": 0.88, "the_cell's_moment_μB": 0, "highest_filled_orbital": {"eV": -0.18, "percent_on_the_guest": 1}, "lowest_empty_orbital": {"eV": 2.27, "percent_on_the_guest": 1}}, "-2": {"nearest_atoms_Å": {"Se": [2.61, 2.66, 2.7], "As": [3.09]}, "guest_off_its_site_Å": 0.28, "largest_move_of_a_host_atom_Å": 0.3, "the_cell's_moment_μB": 0, "highest_filled_orbital": {"eV": 1.14, "percent_on_the_guest": 34}, "lowest_empty_orbital": {"eV": 2.32, "percent_on_the_guest": 0}}}}}, "structure": {"host": {"relaxed_in": "r²SCAN+rVV10", "relaxed_by": "our DFT code", "cell": {"a": 4.322, "b": 9.996, "c": 12.807, "beta": 109.2}, "sites": [["As", "4e", 0.108, 0.1757, 0.4892], ["As", "4e", 0.3747, 0.1973, 0.7645], ["Se", "4e", 0.1281, 0.6193, 0.5974], ["Se", "4e", 0.3178, 0.0911, 0.3468], ["Se", "4e", 0.4401, 0.702, 0.3782]], "starting_structure": "a measured one from the Crystallography Open Database"}, "defect_in_r²SCAN+rVV10": {"supercell_vectors_Å": [[0.0, 9.996, 0.0], [0.104, 0.0, 12.094], [12.967, 0.0, 0.006]], "the_16_nearest_atoms_from_the_guest_by_charge_Å": {"0": [["Se", 1.11, 0.44, -2.06], ["Se", 1.44, -1.21, 1.47], ["Se", -0.68, 2.06, 1.0], ["Se", -2.18, -1.11, 0.93], ["As", -2.15, 0.83, 2.45], ["As", 2.14, 0.81, 2.52], ["As", -0.29, -0.72, -3.65], ["Se", -3.05, 0.57, -2.14], ["Se", 1.61, -3.31, -1.6], ["Se", 3.62, 1.66, 0.76], ["Se", -0.8, -0.36, 4.1], ["As", 4.19, -0.45, -0.25], ["As", -4.24, -0.49, -0.34], ["Se", -0.54, 3.78, -2.25], ["Se", -0.34, -4.32, 1.13], ["Se", -2.71, -3.29, -1.65]], "-2": [["Se", 1.76, -0.71, 1.78], ["Se", -0.39, 2.31, 1.23], ["Se", 1.74, 1.25, -1.63], ["As", 0.29, 0.0, -3.04], ["Se", -2.7, -0.52, 1.82], ["Se", 1.79, -2.7, -1.19], ["Se", -2.89, 1.24, -1.58], ["As", -1.93, 1.55, 2.85], ["Se", -2.44, -2.67, -1.13], ["As", 2.23, 1.31, 2.81], ["Se", -0.2, -3.78, 1.54], ["As", -4.26, 0.22, 0.16], ["As", 4.29, 0.19, 0.14], ["Se", -0.62, 0.21, 4.48], ["Se", 3.78, 2.3, 1.15], ["As", -0.97, -3.51, -2.87]]}}}, "notes": {"on all the methods": ["Charges from 0 to −2 were calculated, in a supercell of 60 atoms whose images lie 10.0 Å apart. There, at one mean-value k-point, away from Γ, VASP relaxed 65 defect structures with PBEsol, and then, with r²SCAN+rVV10, the best at each charge that the defect held. A relaxation stops, often at its first step in the second functional, once it is predicted to gain under 4 meV more in the first or 8 meV in the second (16 after its first step), and that gain is counted. One that runs out of steps may have up to 50 meV left. The size correction (after Kumagai and Oba) uses a static permittivity of 7.4 to 14.9 by axis. Of the structures in PBEsol, 20 began from random distortions on the reported site, at charges of 0, −1 and −2, and one of these came to no usable end. Where PBEsol left other forms near the best there, the lowest few were relaxed in r²SCAN+rVV10 too. Last, four in PBEsol began from the best structure of a nearby charge. That stage found no clearly lower state that is counted. Each of two sites of As had its own search through the charges. The numbers here are for the site As2, on which the defect costs least in r²SCAN+rVV10, to within 0.05 eV, at a charge of 0.", "The levels on the other site are only for information, and are from r²SCAN+rVV10's energies in the first supercell, counted from HSE06's valence-band top. On As1 it costs 0.31 eV more in mid-gap, and has (+2/0) at 0.01 eV; (0/−1) at 1.58 eV; (−1/−2) at 1.77 eV.", "Only the nearest neighbours are listed, so longer bonds may be left out.", "An element's sites are numbered in the order in which the structure lists them.", "Every value leaves out spin–orbit coupling, which in r²SCAN+rVV10 hardly changes the host's gap.", "The host was relaxed with its symmetry kept. On a coarser k-mesh that both codes took, VASP's gap with the supercell's PAW files differs from our DFT code's in HSE06 by −0.006 eV (−0.3%), and in DD-RSH-CAM by +0.011 eV (+0.5%).", "DD-RSH-CAM's share of exact exchange comes from the electronic permittivity in r²SCAN, and wasn't made self-consistent. Fitted to the screening in the random-phase approximation on r²SCAN's bands, its inverse range is 1.20 Å⁻¹.", "The search can still miss a lower structure. In 91 settled defects of a random sample, twelve further random starting structures at each charge that they held lowered the least energy at some Fermi level by over 0.1 eV in 11, in r²SCAN's first supercell. The median of those falls was 0.4 eV (17% of the gap), and the largest 1.9 eV. Counting unstable charges too, 27 of 424 states fell by over 0.1 eV. This record's values include no such further random structures.", "To scale any error here, 0.1 eV is 5% of this crystal's gap in HSE06. The tests and other runs of ours that the methods' notes cite mostly used earlier builds of the programs."], "on r²SCAN+rVV10": ["Aligned by the mean electrostatic potential, HSE06's valence-band top lies 0.25 eV below r²SCAN+rVV10's, and its conduction-band bottom 0.26 eV above r²SCAN+rVV10's, whose gap is 1.48 eV with the supercell's settings. Unless it is said below, a deep level stays put while those edges move, so its depth changes by that edge's shift.", "With r²SCAN+rVV10, VASP also relaxed the states that are stable or nearly so in a larger supercell, of 120 atoms whose images lie 15.7 Å apart, and corrected them likewise. That changed their energies by −0.02 eV at 0, +0.07 eV at −1 and −0.07 eV at −2. In that cell they and the perfect crystal were last relaxed with four k-points in place of one, which by itself changed their energies by up to 0.05 eV, except that a state with a trapped or a widely spread carrier kept one, and takes that change from a state without it. The results include those changes, while the structures and the relaxation that follows a capture are the first cell's. Any other charge takes the change of the nearest one that was repeated. Counting from the valence-band top, the first cell alone gave (0/−2) at 1.94 eV.", "The level (0/−2) takes more than one electron at once (negative U), and there the charge −1 lies 0.27 eV higher.", "At a charge of −2, it has 3 Se at 2.60 to 2.69 Å and 1 As at 3.05 Å, where As had 3 Se at 2.41 to 2.44 Å, and lies 0.3 Å off the site. At a charge of 0, it has 4 Se at 2.38 to 2.62 Å, where As had 3 Se at 2.41 to 2.44 Å, and lies 0.5 Å off the site, and one Se atom has moved 0.9 Å towards the defect's site.", "The following capture's numbers are only for information, and aren't settled, since a carrier has a wide orbital, which so small a cell confines. At a charge of −2 the defect can capture a hole from the valence-band top, which frees 1.65 eV. The atoms then move, by 14.4 amu^½ Å in mass-weighted distance. Any error in HSE06's gap passes into these energies. This capture is at the level (−1/−2), 1.65 eV above the valence-band top and 0.35 eV below the conduction-band bottom. That isn't among the levels above, since the state at a charge of −1 misses being stable by 0.27 eV where it comes nearest. In that state, with one unpaired electron and 45% of the atoms' spin on four As and two Se, it has 4 Se at 2.38 to 2.61 Å, where As had 3 Se at 2.41 to 2.44 Å, and lies 0.6 Å off the site, and one Se atom has moved 0.9 Å towards the defect's site.", "No run was made at a positive charge, since the search stops where PBEsol shows no level of the defect's own for more holes, so such a state isn't ruled out. That near the conduction-band bottom, and at so high a charge, (0/−2) may not lie in the gap at all, given the error of the correction for the cell's size. No sure result came of the search for a distortion that traps a hole at a charge of −2, so a lower state at a charge of −1 may have been missed.", "These further numbers aren't settled. At a charge of −1 the search for a trapped hole found one that is bound by 1.73 eV, but its level reached the gap's other edge, where this method can't follow it. The distortion that traps the hole costs 0.19 eV, so that its light would peak at 0.07 eV.", "The level (0/−2) lies inside r²SCAN's own conduction band, and would leave the gap if it moved with that edge to HSE06's.", "The chemical potentials rest on energies at 0 K in r²SCAN+rVV10, by our DFT code, of the elements, the host and any competing phases, each relaxed within its symmetry and searched for lower magnetic states in small cells. Those phases were picked from lists of known and predicted crystals by earlier calculations and learned potentials' estimates, so one may have been missed. Unmeasured cells that seem to be only the host with a little of the guest weren't counted.", "The formation energy depends only on the difference between the two chemical potentials, and other pairs may give the same."], "on HSE06": ["Our DFT code then relaxed the perfect cell and three of the defect's structures in HSE06, on the same lattice but without dispersion forces. The perfect cell's atoms moved by up to 0.03 Å, which gained 0.11 eV, and the defect's structures were given the same moves beforehand. The valence-band top and the gap of 2.04 eV are HSE06's by our DFT code for the crystal's own cell, whose atoms were relaxed likewise, but on a k-mesh and with its symmetry kept. That widened the gap by 0.04 eV.", "At each structure's end our DFT code searched for a lower electronic state, with the net spin free. The atoms were held in that search, so it can miss a state that is lower only once they have moved. For the states that count it found none more than 0.03 eV lower.", "With r²SCAN+rVV10, VASP also relaxed the states that are stable or nearly so in a larger supercell, of 120 atoms whose images lie 15.7 Å apart, and corrected them likewise. That changed their energies by −0.02 eV at 0, +0.07 eV at −1 and −0.07 eV at −2. In that cell they and the perfect crystal were last relaxed with four k-points in place of one, which by itself changed their energies by up to 0.05 eV, except that a state with a trapped or a widely spread carrier kept one, and takes that change from a state without it. HSE06 wasn't run in that cell, and its energies at those charges are given the same changes. Any other charge takes the change of the nearest one that was repeated.", "The defect is neutral at every Fermi level, with no level found in the gap. No positive state was found to be stable in the gap. No negative state was found to be stable in the gap (though the crossing (0/−2) lies only 0.04 eV inside the conduction band).", "Counting from the valence-band top, the study from r²SCAN+rVV10's energies, in HSE06's gap of 2.00 eV on r²SCAN's structure, has (0/−2) at 1.92 eV.", "At a charge of 0, it has 4 Se at 2.39 to 2.60 Å, where As had 3 Se at 2.40 to 2.43 Å, and lies 0.5 Å off the site, and one Se atom has moved 0.9 Å towards the defect's site.", "At a charge of −2 it can rearrange, but the best such structure that was found misses being stable by 0.07 eV where it comes nearest: it has 3 Se at 2.62 to 2.71 Å and 1 As at 3.10 Å, where As had 3 Se at 2.40 to 2.43 Å, and lies 0.3 Å off the site.", "The defect's own relaxation in HSE06 gained 0.01 eV at 0, 0.02 eV at −1 and 0.02 eV at −2.", "No run was made at a positive charge, since the search stops where PBEsol shows no level of the defect's own for more holes, so such a state isn't ruled out. No sure result came of the search for a distortion that traps a hole at a charge of −2, so a lower state at a charge of −1 may have been missed."], "on DD-RSH-CAM": ["Our DFT code then relaxed the perfect cell and three of the defect's structures in DD-RSH-CAM, on the same lattice but without dispersion forces. The perfect cell's atoms moved by up to 0.03 Å, which gained 0.12 eV, and the defect's structures were given the same moves beforehand. The valence-band top and the gap of 2.16 eV are DD-RSH-CAM's by our DFT code for the crystal's own cell, whose atoms were relaxed likewise, but on a k-mesh and with its symmetry kept. That widened the gap by 0.04 eV. DD-RSH-CAM's share of exact exchange falls from 100% at short range to 11% at long range, which is the inverse of the crystal's electronic permittivity, and is half way between at 0.4 Å.", "At each structure's end our DFT code searched for a lower electronic state, with the net spin free. The atoms were held in that search, so it can miss a state that is lower only once they have moved. For the states that count it found none more than 0.03 eV lower.", "With r²SCAN+rVV10, VASP also relaxed the states that are stable or nearly so in a larger supercell, of 120 atoms whose images lie 15.7 Å apart, and corrected them likewise. That changed their energies by −0.02 eV at 0, +0.07 eV at −1 and −0.07 eV at −2. In that cell they and the perfect crystal were last relaxed with four k-points in place of one, which by itself changed their energies by up to 0.05 eV, except that a state with a trapped or a widely spread carrier kept one, and takes that change from a state without it. DD-RSH-CAM wasn't run in that cell, and its energies at those charges are given the same changes. Any other charge takes the change of the nearest one that was repeated.", "As the Fermi level rises through the gap, the defect's charge goes from 0 to −2. (0/−2) lies 2.15 eV above the valence-band top and 0.01 eV below the conduction-band bottom. It takes more than one electron at once, but there the charge −1 lies 0.04 eV higher, so near that a negative U isn't shown. No positive state was found to be stable in the gap.", "Counting from the valence-band top, the study from r²SCAN+rVV10's energies, in HSE06's gap of 2.0 eV, has (0/−2) at 1.92 eV. That puts (0/−2) 0.08 eV below HSE06's conduction-band bottom.", "At a charge of −2, it has 3 Se at 2.61 to 2.70 Å and 1 As at 3.09 Å, where As had 3 Se at 2.40 to 2.43 Å, and lies 0.3 Å off the site. At a charge of 0, it has 4 Se at 2.40 to 2.60 Å, where As had 3 Se at 2.40 to 2.43 Å, and lies 0.5 Å off the site, and one Se atom has moved 0.9 Å towards the defect's site.", "The defect's own relaxation in DD-RSH-CAM gained 0.02 eV at 0, 0.02 eV at −1 and 0.02 eV at −2.", "No run was made at a positive charge, since the search stops where PBEsol shows no level of the defect's own for more holes, so such a state isn't ruled out. That near the conduction-band bottom, and at so high a charge, (0/−2) may not lie in the gap at all, given the error of the correction for the cell's size. No sure result came of the search for a distortion that traps a hole at a charge of −2, so a lower state at a charge of −1 may have been missed."]}, "run_times": ["HSE06 single point, with a search for lower states, in our DFT code (60 atoms): 377 s on 8 vCPUs (Intel Xeon).", "HSE06 relaxation, with a search for lower states, in our DFT code, 4 runs (60 atoms): 448 to 1,726 s each on 8 vCPUs (AMD EPYC, Intel Xeon).", "HSE06 band edges of the host in our DFT code (20 atoms): 18 s on 16 vCPUs (AMD EPYC).", "HSE06 relaxation of the host's own cell in our DFT code (20 atoms): 133 s on 8 vCPUs (Intel Xeon).", "HSE06 band edges of the host in our DFT code (20 atoms): 52 s on 8 vCPUs (AMD EPYC).", "DD-RSH-CAM single point, with a search for lower states, in our DFT code (60 atoms): 477 s on 8 vCPUs (Intel Xeon).", "DD-RSH-CAM relaxation, with a search for lower states, in our DFT code, 4 runs (60 atoms): 511 to 3,067 s each on 8 vCPUs (AMD EPYC, Intel Xeon).", "DD-RSH-CAM band edges of the host in our DFT code (20 atoms): 24 s on 16 vCPUs (AMD EPYC).", "DD-RSH-CAM relaxation of the host's own cell in our DFT code (20 atoms): 84 s on 8 vCPUs (AMD EPYC).", "DD-RSH-CAM band edges of the host in our DFT code (20 atoms): 127 s on 8 vCPUs (Intel Xeon).", "HSE06 single point of a reference in our DFT code, 2 runs (2 to 4 atoms): 23 to 28 s each on 8 vCPUs (AMD EPYC).", "r²SCAN+rVV10 single point, with a search for lower states, in our DFT code, 3 runs (60 atoms): 75 to 188 s each on 8 vCPUs (AMD EPYC, Intel Xeon).", "r²SCAN+rVV10 single point of a reference in our DFT code, 2 runs (2 to 4 atoms): 4 to 7 s each on 8 vCPUs (AMD EPYC, Intel Xeon)."]}